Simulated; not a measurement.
{"formula": "K2BaOsO5", "space_group": "Immm", "property": "refractive index and optical absorption", "method": {"name": "r²SCAN by independent particles, moved to HSE06's gap, without excitons, local fields, phonons or spin–orbit coupling", "program": "dft", "known_error": "We have no test on magnets, and in our tests on 54 other crystals with direct gaps over 1.2 eV, it missed the refractive index measured below the gap by 3% on average."}, "notes": ["Spin–orbit coupling, which is left out, may change the gap and this spectrum.", "The onsets share the error of HSE06's gap. In our one test on a magnet of a 4d or 5d metal HSE06's gap was about 2 eV wider than the measured one, and in 44 magnetic insulators of 3d metals it missed by 0.7 eV on average.", "The remaining notes are on the crystal's structure and ground state.", "The magnetic orders were compared without spin–orbit coupling, which is strong on Os, and can change which is lowest.", "r²SCAN can choose the wrong magnetic order, or give one to a crystal that really has none."], "caution": "Some of these results are doubtful; see the notes after them.", "values": {"refractive_index_at_long_wavelengths": 2.27, "electronic_permittivity": 5.14, "refractive_index_at_589_nm": 2.81, "refractive_index_at_589_nm_by_polarisation": {"along a": 3.63, "along b": 2.4, "along c": 2.2}, "birefringence_at_long_wavelengths": 0.357, "birefringence_at_589_nm": 1.428, "abbe_number": null, "onset_of_direct_absorption_at_1_per_μm_eV": 1.52, "onset_above_band_gap_eV": 0.25, "onset_of_direct_absorption_at_10_per_μm_eV": 2.33, "direct_absorption_at_589_nm_per_μm": 0, "efficiency_of_an_ideal_solar_cell_0.5_μm_thick_by_direct_absorption_percent": 16.1}, "structure": {"cell": {"a": 3.883, "b": 5.896, "c": 12.534}, "sites": [["K", "4i", 0, 0, 0.2812], ["Ba", "2b", 0, 0.5, 0.5], ["Os", "2d", 0.5, 0, 0.5], ["O", "2c", 0.5, 0.5, 0], ["O", "8l", 0, 0.2688, 0.1069]], "relaxed_in": "r²SCAN", "starting_structure": "a calculated one from the Alexandria database"}, "ground_state": {"method": "r²SCAN", "program": "dft", "energy_above_hull_meV_per_atom": 0, "magnetic_order": "antiferromagnetic"}, "notes_on_the_results": {"notes": ["Every transition is moved up by 1.11 eV, which makes the least direct gap 1.44 eV, as in HSE06. The band gap in HSE06 is 1.27 eV, and without phonons nothing is absorbed between the two.", "The transition across r²SCAN's least direct gap is forbidden or nearly so: its Kane energy 2|p|²/m is under 0.01 eV. No transition at that point up to 3.0 eV higher has a mean Kane energy of 1 eV.", "Some polarisation reaches 1 per μm at 1.48 eV, and at 1.68 eV all of them do, a spread of 0.20 eV. By axis, it is first reached at 1.57 eV along a, 1.48 eV along b and 1.68 eV along c.", "Up to 8 eV, the mean ε₂, smoothed by 0.1 eV, has peaks of 0.46 at 1.7 eV, 9.2 at 2.4 eV, 6.5 at 4.3 eV and 1.1 at 6.8 eV.", "The mean index doesn't rise from 656 nm to 486, where it is 2.51 and 1.28, so it has no Abbe number.", "Sunlight (AM1.5G) offers 36.7 mA/cm² above the band gap of 1.27 eV, of which a film 500 nm thick on a mirror, with no reflection at its front, absorbs 18.3 by direct transitions. With only the radiative loss of a perfect absorber with that gap, a film's efficiency would be 16.1%. That is as uncertain as the absorption near the edge.", "The shift exceeds the gap that it corrects, so the strength of the absorption near the edge is uncertain. Where that absorption is strong, the index is uncertain too, even at long wavelengths. In a magnet one shift for all transitions is crude, and those within an ion's own shell, which colour many such crystals, are missing. If p, d or f levels of Os form a band edge, spin–orbit coupling mixes them, which can brighten a weak or forbidden transition, though not one that parity forbids, and can shrink the spread between polarisations.", "The order of its spins splits polarisations that the given structure makes alike, so the spread of the onsets is unsure, and the birefringence may owe something to that order.", "HSE06 can hold up moments and open a false gap in a compound of a 4d or 5d metal that is really a metal, as many ruthenates and molybdates are.", "The remaining notes are on the crystal's structure and ground state.", "Without a U, the gap in r²SCAN of a compound with moments on an open d shell can be several times too narrow."]}, "run_times": {"this_property": ["HSE06 single point with band energies (18 atoms, 3×3×3 k-mesh, bands at 6 k-points, spin-polarised): 62 s on 16 vCPUs (Intel Xeon).", "r²SCAN single point with independent-particle optics (18 atoms, 135 k-points, 154 bands, k·p interpolation between the k-points, spin-polarised): 2.0 min on 16 vCPUs (Intel Xeon).", "r²SCAN single point with independent-particle optics (18 atoms, 135 k-points, 1 k-point for the optics, 42 empty bands, spin-polarised): 27 s on 16 vCPUs (Intel Xeon).", "Together these used 56 vCPU-minutes."]}}